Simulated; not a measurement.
{"formula": "MnSiN2", "space_group": "Pna2_1", "property": "orbital make-up of the electronic states", "method": {"name": "r²SCAN, with Löwdin's projections of the states", "program": "our DFT code", "known_error": "In our tests on 61 crystals, our DFT code and VASP agreed within 0.05 eV on a centre and 1 point on a share nine times in ten, but another choice of orbitals often changes a share by 10 to 60% of itself, and typically moves a centre by 0.1 eV, or by 0.3 for an early metal's d and 0.7 for a metal's p."}, "notes": ["Our DFT code projects the states on free atoms' orbitals, made orthogonal by Löwdin's method, and our own script averages over energy, so counts and shares are approximate.", "A shell's centre is the mean energy of the middle 80% of its filled states, over all its element's atoms, and its marks are the means around their 10% and 90% points. Its count includes its share of the bonds, so a formally empty shell has one too.", "What a shell has below the lowest energy that is counted, as in the 2s bands of N, O and F, is left out, so its count can be short.", "Energies are from the valence-band top, and states are counted down to −12 eV. A shell may have gaps between its marks, so its centre is a mean and needn't be a level. Weight in a distant band can pull a mark far out, and the centre too.", "The shares of the highest filled and the lowest empty state are means over any states that are degenerate with them. Those within 0.3 eV can differ, since a flatter band nearby can outweigh that state.", "The rest of the states lies in shells that aren't named, such as most elements' outer s, or in no orbital, as between the atoms. Most metals' empty p shells aren't projected on, so their neighbours' counts and shares take in part of that weight.", "The remaining notes are on the crystal's structure and ground state.", "A real form can lie above another if it is made at high pressure or temperature. DFT can also misrank two forms, as r²SCAN puts rutile above anatase, and hcp Co above bcc.", "r²SCAN can choose the wrong magnetic order, or give one to a crystal that really has none."], "caution": "The crystal's structure or ground state is in some doubt; see the notes after the results.", "structure": {"cell": {"a": 5.234, "b": 6.446, "c": 5.074}, "sites": [["Mn", "4a", 0.077, 0.1252, 0], ["Si", "4a", 0.0692, 0.6249, 0.0028], ["N", "4a", 0.0511, 0.5926, 0.3441], ["N", "4a", 0.1112, 0.1579, 0.413]], "relaxed_in": "r²SCAN", "starting_structure": "a measured one from the Crystallography Open Database"}, "values": {"filled_shells": {"Mn 3d": {"electrons_per_atom": 5.3, "centre_eV": -2.46, "lower_mark_eV": -4.9, "upper_mark_eV": -0.8}, "Si 3p": {"electrons_per_atom": 1.1, "centre_eV": -6.06, "lower_mark_eV": -8.1, "upper_mark_eV": -2.9}, "N 2p": {"electrons_per_atom": 4.6, "centre_eV": -4.52, "lower_mark_eV": -7.8, "upper_mark_eV": -1.5}}, "shares_within_0.3_eV_of_the_valence_band_top_percent": {"Mn 3d": 46, "N 2p": 46, "Si 3p": 2, "the rest": 5}, "shares_within_0.3_eV_of_the_conduction_band_bottom_percent": {"Mn 3d": 78, "Si 3p": 8, "N 2p": 3, "the rest": 11}, "shares_of_the_highest_filled_state_percent": {"N 2p": 51, "Mn 3d": 43, "Si 3p": 1, "the rest": 5}, "shares_of_the_lowest_empty_state_percent": {"Mn 3d": 79, "Si 3p": 9, "N 2p": 2, "the rest": 11}}, "ground_state": {"method": "r²SCAN", "program": "our DFT code", "energy_above_hull_meV_per_atom": 7, "magnetic_order": "antiferromagnetic"}, "notes_on_the_results": {"notes": ["The remaining notes are on the crystal's structure and ground state.", "The crystal lies 7 meV per atom above another structure of this formula, one from our own calculations in space group I-42d.", "Without a U, the gap in r²SCAN of a compound with moments on an open d shell can be several times too narrow."]}, "run_times": {"this_property": ["Our DFT code, r²SCAN single point with density of states (16 atoms, 100 k-points, 1,089-point k-mesh for the density of states, spin-polarised): 70 s on 16 vCPUs (AMD EPYC)."]}}